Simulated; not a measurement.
{"formula": "FeAl2", "space_group": "Pnma", "property": "electric field gradients and quadrupole couplings", "method": {"name": "r²SCAN", "program": "dft", "known_error": "In our tests on 74 crystals, none a known magnet or with a U, 83 quadrupole couplings lay typically 10% from the measured ones, but small ones can be far off, and in four salts with nearly degenerate d orbitals Fe's Mössbauer splittings were mostly 1.6 to 3 times too large."}, "notes": ["The gradients are for atoms at rest. Vzz is the tensor's principal value of largest size. A coupling is the size of eQVzz/h, for the isotope's tabulated quadrupole moment Q (Stone, IAEA, INDC(NDS)-0833, 2021). A site's number counts its element's sites in the structure's order.", "The gradients are those of the magnetic state, whose order, uneven filling of the orbitals or slight distortion can give a site a gradient or an asymmetry that the structure's symmetry forbids. Where it makes a site's atoms differ, the largest is given. An NQR line leaves out the hyperfine field of that order, which would split it.", "The remaining notes are on the crystal's structure and ground state.", "r²SCAN puts the magnetic metals Cr, Fe and Co too low in energy beside many of their compounds, so one that has been made can seem unstable, most of all where that element is among its competing phases.", "A non-collinear magnetic order, of which none was calculated, may be lower.", "r²SCAN can give a metal moments that are too large, or that the real one lacks, and can choose the wrong order."], "caution": "Some of these results are doubtful; see the notes after them.", "structure": {"cell": {"a": 4.967, "b": 4.071, "c": 7.838}, "sites": [["Fe", "4c", 0.1651, 0.25, 0.1302], ["Al", "4c", 0.0981, 0.25, 0.8042], ["Al", "4c", 0.1583, 0.25, 0.4529]], "relaxed_in": "r²SCAN", "starting_structure": "a calculated one from the Alexandria database"}, "values": {"sites": {"Fe": {"Vzz_1e21_V_per_m2": 3.39, "asymmetry": 0.84}, "Al1": {"Vzz_1e21_V_per_m2": 1.77, "asymmetry": 0.84, "Vzz_axis": "at 79° to its shortest bond (to Fe)", "isotope": "27Al", "quadrupole_coupling_size_MHz": 6.28, "highest_NQR_line_MHz": 1.7}, "Al2": {"Vzz_1e21_V_per_m2": -0.79, "asymmetry": 0.29, "Vzz_axis": "towards a neighbouring Fe", "isotope": "27Al", "quadrupole_coupling_size_MHz": 2.81, "highest_NQR_line_MHz": 0.828}}}, "ground_state": {"method": "r²SCAN", "program": "dft", "energy_above_hull_meV_per_atom": 56, "magnetic_order": "antiferromagnetic"}, "notes_on_the_results": {"notes": ["By Löwdin's projections, Al1's p orbital along the axis of Vzz holds 0.70 electrons, and the two across it 0.81 each on average; Al2's p orbital along the axis of Vzz holds 0.82 electrons, and the two across it 0.75 each on average. These counts move charge from anions to cations, so they compare only between sites with like neighbours, and to about 0.03 electron. In our tests an imbalance of under 0.2 electron followed the gradient poorly.", "At Fe, a coarser mesh of k-points may change the gradient by up to a quarter, or by 0.04 × 10²¹ V/m² where it is small.", "Where the asymmetry is near 1, Vzz's sign and axis say little.", "The remaining notes are on the crystal's structure and ground state.", "The crystal lies 56 meV per atom above another structure of this formula, one built by analogy with a form of RuAl₂, in space group I4/mmm.", "In its magnetic order, a distortion strains the crystal by up to 0.3% and shifts atoms by up to 0.03 Å, which is averaged out in the structure that is given."]}, "run_times": {"this_property": ["r²SCAN single point with electric field gradients, 2 runs (24 atoms, spin-polarised): 49 s (300 k-points) and 91 s (600 k-points) on 16 vCPUs (AMD EPYC).", "r²SCAN single point (24 atoms, 300 k-points, spin-polarised): 41 s on 16 vCPUs (AMD EPYC).", "Together these used 48 vCPU-minutes."]}}